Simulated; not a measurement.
{"formula": "As", "space_group": "R-3m", "property": "the elastic constants, and the bulk, shear and Young's moduli", "method": {"name": "small strains, starting from the crystal as relaxed in SCAN", "program": "VASP 6.6.1", "run_in": "SCAN", "as_run": ["VASP strained the relaxed crystal, in SCAN."], "by_quantity": ["bulk modulus: SCAN, Hill's mean"], "in_general": "The cell is strained slightly along each independent direction, its atoms are relaxed, and the elastic constants are read from the stresses, in the ground state's own method and magnetic order. The moduli are Hill's means for a dense polycrystal at 0 K. They say how a perfect crystal gives at first, and nothing of when it yields or breaks. Our DFT code, VASP or ABINIT gives the forces and stresses, and our own scripts fit the constants to them. Outside our DFT code they also relax the atoms, and they correct VASP's stress for its cutoff."}, "notes": ["VASP strained the relaxed crystal, in SCAN."], "caution": "Some of these results are doubtful; see the notes after them.", "structure": {"cell": {"a": 3.766, "c": 10.715}, "sites": [["As", "6c", 0, 0, 0.226]], "relaxed_in": "SCAN", "starting_structure": "a measured one from the Crystallography Open Database"}, "values": {"bulk_modulus_in_GPa": 38, "shear_modulus_in_GPa": 27, "Young's_modulus_in_GPa": 66}, "notes_on_the_results": {"notes": ["Elastic constants in GPa (atoms relaxed under strains of about 2%, x along a and y in the plane of a and b): C₁₁ = 140, C₁₂ = 46.3, C₁₃ = 28.3, C₃₃ = 20.8, C₄₄ = 35.8, C₁₄ = −22.3.", "A polycrystal, by Hill's mean: bulk modulus 38.0 GPa, shear modulus 27.1 GPa, Young's modulus 65.7 GPa, Poisson's ratio 0.21. The crystal is so anisotropic that the mean is only a rough guide, since Reuss's and Voigt's bounds put the bulk modulus between 19.8 and 56.3 GPa and the shear modulus between 17.3 and 36.9 GPa."]}, "run_times": {"this_calculation": ["The learned potential PET-OMat, finite-difference Hessian to precondition DFT's relaxation, 4 runs (2 atoms): 12 s each on 4 vCPUs (AMD EPYC), summing to 48 s.", "VASP, SCAN relaxation in a fixed cell for the elastic constants, 4 runs (2 atoms, 22×22×22 k-mesh): from 9.2 min to 21 min (both of those: 3 steps) on 32 vCPUs, summing to 52 min.", "Together these used 28 vCPU-hours."]}}